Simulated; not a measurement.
{"formula": "Ag2SO4", "space_group": "Fddd", "property": "relaxed structure and ground state", "method": {"name": "r²SCAN", "program": "dft", "in_general": "The crystal is relaxed with density functional theory in a plane-wave PAW code, using r²SCAN, a meta-GGA functional, with spin. DFT starts from a learned potential's guess (PET-MAD or PET-OMat) where that lies near the starting structure, and from the starting structure too where the guess goes far. A few collinear magnetic orders are tried wherever a moment survives, and the relaxation keeps the starting symmetry unless such an order lowers it. All this is at 0 K, for perfectly ordered crystals, without zero-point energy, spin–orbit coupling, a Hubbard U or long-range dispersion forces."}, "values": {"volume_Å3_per_atom": 13.68, "density_g_per_cm3": 5.41, "formation_energy_eV_per_atom": -0.986, "cohesive_energy_eV_per_atom": 3.85, "band_gap_eV": 1.69, "least_direct_gap_eV": 1.95, "magnetic_order": "none"}, "structure": {"origin_choice": 2, "cell": {"a": 5.573, "b": 10.963, "c": 12.541}, "sites": [["Ag", "16f", 0.125, 0.4263, 0.125], ["S", "8a", 0.125, 0.125, 0.125], ["O", "32h", 0.0267, 0.2955, 0.4436]], "relaxed_in": "r²SCAN", "starting_structure": "a measured one from the Crystallography Open Database", "before_relaxation": {"space_group": "Fddd", "origin_choice": 2, "cell": {"a": 5.796, "b": 10.224, "c": 12.667}, "sites": [["Ag", "16f", 0.125, 0.4437, 0.125], ["S", "8a", 0.125, 0.125, 0.125], ["O", "32h", 0.0192, 0.2888, 0.4429]]}}, "measured": ["Measured at an unlisted temperature: a = 5.796 Å, b = 10.224 Å and c = 12.667 Å (Brese et al., Journal of Solid State Chemistry, 1990; COD 1509700). The relaxed volume is 2.1% larger. In the measured cell, the relaxed fractional coordinates put every atom within 0.18 Å of its measured place."], "notes_on_the_results": {"notes": ["Relaxed Ag₂SO₄: space group Fddd, 14 atoms in the primitive cell, 13.68 Å³ per atom, 5.41 g/cm³", "Neighbours: Ag has 6 O (2 at 2.36, 2 at 2.49 and 2 at 2.71 Å) and 2 Ag at 3.01 Å. S has 4 O at 1.49 Å. O has 1 S at 1.49 Å and 3 Ag (1 at 2.36, 1 at 2.49 and 1 at 2.71 Å).", "Formation energy: −0.986 eV per atom, from fcc Ag (space group Fm-3m), orthorhombic S₈ (space group Fddd) and O₂ molecules.", "Magnetism: no moments survive from a start with parallel spins.", "Band gap (r²SCAN): 1.69 eV, indirect, from a point near k = (0, 0, 0.83) to Γ. The least direct gap is 1.95 eV, at Γ. Here k is in the reciprocal axes of the conventional cell."]}, "run_times": {"this_calculation": ["r²SCAN single point, 2 runs (14 atoms): 7 s (4×4×4 k-mesh, spin-polarised) and 9 s (240 k-points) on 4 vCPUs (AMD EPYC).", "r²SCAN relaxation, 2 runs (14 atoms, 4×4×4 k-mesh): 5 s (2 steps) and 25 s (8 steps) on 4 vCPUs (AMD EPYC).", "r²SCAN single point with band energies, 3 runs (14 atoms, 4×4×4 k-mesh): from 4 s (bands at 9 k-points) to 7 s (bands at 57 k-points) on 4 vCPUs (AMD EPYC), summing to 16 s.", "Together these used 4.1 vCPU-minutes."]}}